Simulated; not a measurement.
{"formula": "VBr2", "space_group": "P-3m1", "property": "band gap and magnetic moments under pressure", "method": {"name": "r²SCAN+U+rVV10 (U = 1 eV on V), from cells of slightly less and more volume with the shape and atoms relaxed, at 0 K", "program": "dft", "known_error": "In our tests of r²SCAN on nine mostly stiff crystals without moments, the gap's dE/d ln V was on average 1.0 eV from the measured one and its dE/dP 7 meV per GPa, though a soft crystal's error per GPa can be many times that, and those tests say nothing of a magnet's slopes."}, "notes": ["Its molecules, chains or layers are only weakly bound to one another, so the modulus, and any slope per GPa, is rough.", "The remaining notes are on the crystal's structure and ground state.", "A non-collinear magnetic order, of which none was calculated, may be lower.", "In our tests on five chlorides and bromides, the gap in r²SCAN with a U was up to 1.5 eV too narrow.", "r²SCAN+U+rVV10 can choose the wrong magnetic order, or give one to a crystal that really has none."], "caution": "Some of these results are doubtful; see the notes after them.", "structure": {"cell": {"a": 3.775, "c": 6.22}, "sites": [["V", "1a", 0, 0, 0], ["Br", "2d", "1/3", "2/3", 0.2415]], "relaxed_in": "r²SCAN+U+rVV10 (U = 1 eV on V)", "starting_structure": "a calculated one from the Materials Project"}, "values": {"gap_slope_with_pressure_meV_per_GPa": -18.4, "gap_slope_with_log_volume_eV": 0.38, "least_direct_gap_slope_with_log_volume_eV": 0.37, "log_moment_slope_with_log_volume": 0.05, "hydrostatic_bulk_modulus_GPa": 20.8}, "measured": ["Measured: bulk modulus 23.9 GPa."], "ground_state": {"method": "r²SCAN+U+rVV10", "program": "dft", "energy_above_hull_meV_per_atom": 0, "band_gap_eV": 3.07, "magnetic_order": "antiferromagnetic"}, "notes_on_the_results": {"notes": ["With 2% less and more volume (steps of 0.02 in ln V), and the shape and atoms relaxed, in the same magnetic order, the pressure changes by +0.46 and −0.37 GPa, which is a bulk modulus of 20.8 GPa. Each 1% of volume changes a by 0.17% and c by 0.67%.", "The r²SCAN+U+rVV10 gap changes by −8 meV when squeezed and by +7 meV when stretched, so dE/d ln V is 0.38 eV and dE/dP is −18.4 meV per GPa.", "The gap stays direct, so the least direct gap has nearly the same slope.", "The integral of the spin density's size, which is 1.02 μB per atom, changes by −0.11% when squeezed and by +0.10% when stretched, so d ln m/d ln V is 0.05.", "A slope of under 1 eV in the volume is within the method's error, so even its sign is unsure.", "The remaining notes are on the crystal's structure and ground state.", "In its magnetic order, a distortion strains the crystal by up to 0.5% and shifts atoms by up to 0.03 Å, which is averaged out in the structure that is given."]}, "run_times": {"this_property": ["r²SCAN+U+rVV10 relaxation in a fixed cell, 7 runs (12 atoms, 120 k-points, spin-polarised): from 13 s (3 steps) to 25 s (4 steps) on 16 vCPUs, summing to 2.0 min.", "r²SCAN+U+rVV10 single point with band energies, 3 runs (12 atoms, 120 k-points, bands at 54 k-points, spin-polarised): 9 to 16 s each on 16 vCPUs (AMD EPYC), summing to 38 s.", "Together these used 42 vCPU-minutes."]}}